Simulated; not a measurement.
{"formula": "HfNi4P2", "space_group": "P4_2/mnm", "property": "dilute substitutional solute", "of": {"solute": "Te"}, "method": {"name": "r²SCAN supercell, relaxed in a fixed cell and corrected for its strain", "program": "dft", "known_error": "In pure non-magnetic metals, plain r²SCAN missed 22 measured heats of solution by 0.13 eV on average and up to 0.5, 32 changes of volume by 0.6 Å³ and up to 3.8, with transition metals' the worst, and 18 bindings with a vacancy by 0.07 eV and up to 0.2, and all three heats at saturation were 0.3 to 0.7 eV too high; no compound was checked."}, "notes": ["One atom of Te took the place of one of P or Hf or Ni in a supercell of 56 atoms that repeats every 9.7 Å, and the atoms were relaxed in the fixed cell. Each of three unlike sites was calculated.", "The values leave out spin–orbit coupling."], "caution": "Some of these results are doubtful; see the notes after them.", "values": {"replaces": "P", "heat_of_solution_from_its_element_eV": 1.12, "chemical_potential_of_the_replaced_atom_for_that_heat_from_its_element_eV": -1.81, "heat_of_solution_at_saturation_eV": 1.78, "change_of_volume_Å3_per_solute_atom": 12.1}, "structure": {"cell": {"a": 6.874, "c": 3.53}, "sites": [["Hf", "2a", 0, 0, 0], ["Ni", "8i", 0.1672, 0.5833, 0], ["P", "4f", 0.2805, 0.2805, 0]], "relaxed_in": "r²SCAN", "starting_structure": "a calculated one from the Materials Project"}, "ground_state": {"method": "r²SCAN", "program": "dft", "energy_above_hull_meV_per_atom": 0, "magnetic_order": "none"}, "notes_on_the_results": {"notes": ["Its heat of solution on P is 1.12 eV, counted from trigonal Te (space group P3_121). That is for the growth of the host that favours the solute most, with a chemical potential, counted from the element at 0 K, of −1.81 eV for P, in equilibrium with elemental Ni and solid HfNi₃ from the Materials Project. The heat would be 2.92 eV on Hf and 3.94 eV on Ni, in the growth that favours each. So those differences needn't be site preferences. The Te prefers the site of P to that of Hf by 2.27 eV where the host is grown poorest in P, and the site of P to that of Hf by 1.19 eV where it is poorest in Hf or Ni. At saturation the heat on P is 1.78 eV, with chemical potentials, counted from the elements at 0 K, of −0.60 eV for Te and −1.75 eV for P, in equilibrium with elemental Ni and solid NiHfTe₂ from our own calculations. That heat depends on how stable solid NiHfTe₂ really is, for which only a predicted structure was used. The higher the heat at saturation, the less dissolves.", "With the Te on P, relaxing moves the nearest atoms: 6 Ni by 0.17 Å outwards on average. The Te ends 0.02 Å off the site, and as nearest neighbours has 6 Ni at 2.41 Å and 3 Hf at 2.86 Å. By the cell's stress and the host's bulk modulus, each atom of Te would swell the crystal by 12.1 Å³, or 102% of a mean atom's volume. For the fixed cell's strain, 0.10 eV has been taken off its energy there. For a large misfit, larger cells changed the heats by up to 0.2 eV in our three tests, and may change them by more. This state has no moments, and no run started with one on the solute.", "On Hf the Te would change the volume by +8.7 Å³, and has 12 Ni at 2.57 to 3.32 Å and 6 P at 2.63 to 3.20 Å. On Ni it would change the volume by +16.5 Å³, and has 6 Ni at 2.44 to 2.51 Å and 3 P at 2.62 to 2.69 Å.", "No site between the atoms was calculated. Each cell was relaxed again after the Te had been pushed 0.3 Å off its place, so that no symmetry could hold it. That lowered the cell's energy by 0.19 eV for the lone Te on Hf, and the results above are for that form. A lower form may still have been missed. Zero-point motion and the entropy of vibrations are left out."]}, "run_times": {"this_property": ["Choice of a supercell: 2 s on 16 vCPUs (AMD EPYC).", "r²SCAN single point, 10 runs: from 13 s (14 atoms, 800 k-points) to 5.1 min (56 atoms, 200 k-points) on 16 vCPUs (AMD EPYC), summing to 18 min.", "r²SCAN single point (14 atoms, 800 k-points): 31 s on 4 vCPUs (AMD EPYC).", "r²SCAN relaxation in a fixed cell, 10 runs (56 atoms, 3×3×3 k-mesh): from 28 s to 98 s (both of those: 5 steps) on 16 vCPUs (AMD EPYC), summing to 11 min.", "Together these used 7.8 vCPU-hours.", "Its runs, timed or not, include those on the perfect crystal, but not any shared ones behind its elements' energies and its competing phases."]}}